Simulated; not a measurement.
{"conductor": "Cu (fcc)", "grain_boundary": "asymmetric 33.3° tilt boundary about [111], (-1 7 -6)/(-2 3 -1)", "series": ["Asymmetric tilt boundaries about [111] in Cu (fcc)", "The asymmetric 33.3° tilt boundary about [111], (-1 7 -6)/(-2 3 -1) in cubic conductors"], "method_of_the_energies": "Plane-wave PAW DFT in our DFT code, at 0 K, without vibrations or spin–orbit coupling. The periodic cell has 327 atoms, and two boundaries about 16 Å apart, which an inversion makes alike. r²SCAN relaxed its atoms (to 0.015 eV/Å, on a like mesh, and without the program's test for saddles) and its third vector. The energies are single points on a mesh of 60 k-points in the whole zone, in 2 layers along the normal, with a Gaussian smearing of 0.15 eV extrapolated to none, and with the search for lower electronic states on. Those in PBEsol and RPBE are on r²SCAN's structures, scaled evenly to each method's own bulk volume. The plane waves fade out smoothly around 450 eV in r²SCAN, 450 eV in PBEsol and 450 eV in RPBE. The boundary's energy is the excess over the perfect crystal, strained as each grain is, on the same k-points in the plane, so that much of their error cancels.", "method_of_the_resistance": "Landauer transmission at zero bias between two semi-infinite perfect crystals, from plane-wave PAW DFT in our DFT code, in r²SCAN, PBEsol and LAK (the meta-GGA of Lebeda, Aschebrock and Kümmel), all on one structure. The junction's potential comes from a slab of 478 atoms, with about 15 Å or more of each crystal, k-points that span 38 Å or more, a Gaussian smearing of 0.1 eV and no search for lower electronic states. Each crystal's potential comes from a bulk run of its own. The plane waves fade out smoothly around 450 eV in r²SCAN, 360 eV in PBEsol and 570 eV in LAK. The conductance per area, G, is averaged over the electrons' energies at 300 K, with the atoms at rest, and is summed over 50 inequivalent k-points in r²SCAN, on a fixed mesh of 16×6. With G₁ and G₂ the perfect crystals' ballistic conductances, the specific resistance is 1/G − (1/G₁ + 1/G₂)/2, a formula that takes the arriving electrons' directions to be randomised. 1 fΩ m² is 10⁻¹⁵ Ω m². The junction is one boundary of the periodic cell, cut midway to the next on each side, and not relaxed again. The program's second, refined self-consistent run was left out.", "structure_found_by": "Learned potentials only proposed the structures. 2 independent searches, and one more from their best, made 1,814 trials on the learned NEP89 and PET-MAD-XS, many with annealing, that varied the grains' slide and the boundary's number of atoms. The learned PET-MAD ranked the best. r²SCAN relaxed 5 candidates, and this is the lowest that ended soundly, as the relaxation's mesh ranked them. No larger repeat was tried, and the search kept the boundary to a layer about 10 Å thick.", "tests": "These tests began from our usual meshes, which have a single layer of k-points along the normal. We tested one randomly drawn high-angle boundary in each of nine conductors, in r²SCAN. Grains about 1.7 times as thick changed the energy by at most 3%. Outside MoSi2, they changed the resistance by 4% in Cu and by under 2% in the rest. In six, 18 Å of each crystal in place of 11, and a finer sum over k-points, each changed the resistance by under 1%. MoSi2's changed by 7% with a longer slab and by 2% with a finer sum. Searches twice as long, from other seeds, changed the energy by at most 1.9% for eight boundaries in elemental metals and eight in compounds, but two of their resistances by 5 and 9%. For one boundary each in CoAl, RhAl, IrAl, NiSi and NiSi2, 22 Å of each crystal in place of 15 changed the resistance by at most 0.4%, though a crystal's potential had strayed by up to 0.5 eV. On 15 ordered grain boundaries in 11 conductors, 25 Å of each crystal in the slab changed the resistance by at most 0.5%. As a second code, SIESTA with TBtrans repeated 21 of our smaller general boundaries and faults in PBEsol, on the same structures and by the same formula. Of those, 9 had guests, and all were drawn at random. Our DFT code's whole resistance differed from SIESTA's by a median 0.9%, and by at most 19%.", "lab_check": "This method missed its lab check. As a share of what measured polycrystals show for each boundary crossed, which is itself uncertain by up to twofold, the median resistance of three to five clean general boundaries was about 110% in Al, 30% in Cu and 30% in Ni. Against less certain measurements it was about 110% in Ag, 50% in Au and 90% in Mo. In Zn the search gave too few boundaries to compare. Earlier studies by this method missed too, as real boundaries in bulk metals resisted more than the calculated ones. These energies haven't been compared with measurements.", "geometry": {"chosen": "As one of a series of tilts about [111], with unlike planes on the two sides.", "lower grain": {"plane": "(-1 7 -6)", "along_x": "[-1 -1 -1]"}, "upper grain": {"plane": "(-2 3 -1)", "along_x": "[-1 -1 -1]"}, "disorientation_deg": 33.3, "that_smallest_equivalent_rotation's_axis_from_the_boundary's_normal_deg": 90, "within_Brandon's_limit_of": "Σ7, at 4.9° from it", "largest_strain_of_either_grain_in_the_plane_percent": 0.43, "r²SCAN_lattice_constants_A": [3.576, 3.576, 3.576]}, "energy_J_m2": {"r²SCAN": 1.01, "PBEsol": 1.05, "RPBE": 0.82}, "resistance": {"r²SCAN": {"specific_resistance_fOhm_m2": 0.257, "conductance_per_fOhm_m2": 0.8932, "perfect_crystal's_ballistic_conductance_per_fOhm_m2": {"lower grain": 1.17, "upper grain": 1.15}, "percent_of_channels_reflected": {"lower grain": 23.6, "upper grain": 22.2}, "percent_that_must_reflect_for_want_of_a_channel_at_the_same_wavevector_of_this_cell": {"lower grain": 4.0, "upper grain": 2.0}, "change_in_the_resistance_on_every_other_k_point_percent": 1.5}, "PBEsol": {"specific_resistance_fOhm_m2": 0.256, "conductance_per_fOhm_m2": 0.8941, "perfect_crystal's_ballistic_conductance_per_fOhm_m2": {"lower grain": 1.17, "upper grain": 1.15}, "percent_of_channels_reflected": {"lower grain": 23.6, "upper grain": 22.2}, "percent_that_must_reflect_for_want_of_a_channel_at_the_same_wavevector_of_this_cell": {"lower grain": 4.0, "upper grain": 2.0}, "change_in_the_resistance_on_every_other_k_point_percent": 1.7}, "LAK": {"specific_resistance_fOhm_m2": 0.267, "conductance_per_fOhm_m2": 0.8834, "perfect_crystal's_ballistic_conductance_per_fOhm_m2": {"lower grain": 1.17, "upper grain": 1.15}, "percent_of_channels_reflected": {"lower grain": 24.2, "upper grain": 22.9}, "percent_that_must_reflect_for_want_of_a_channel_at_the_same_wavevector_of_this_cell": {"lower grain": 4.0, "upper grain": 2.0}, "change_in_the_resistance_on_every_other_k_point_percent": 1.5}}, "its_range_across_methods_as_percent_of_their_mean": 3.9, "resistivity_that_one_such_boundary_across_a_line_every_10_nm_would_add_uOhm_cm": {"r²SCAN": 2.57, "PBEsol": 2.56, "LAK": 2.67}, "resistance_over_that_of_a_wall_that_scatters_every_electron_at_random": {"r²SCAN": 0.3, "PBEsol": 0.3, "LAK": 0.31}, "the_boundary": {"about": "In r²SCAN, against the perfect crystal with as many atoms. An atom is disturbed if its dozen or so nearest neighbours lie, as a root mean square, over 0.25 Å from their places on either side.", "repeat's_area_A2": 119.1, "excess_volume_A3_per_A2": 0.21, "disturbed_atoms_per_nm2": 52.9, "thickness_of_their_layer_A": 7.3, "change_in_pairs_within_3.05_A_per_nm2": {"Cu–Cu": -9.2}, "shortest_distances_A": {"Cu–Cu": {"here": 2.3, "in_the_bulk": 2.53}}, "roomiest_hole's_distance_to_its_atoms_A": {"here": 1.92, "in_the_bulk": 1.79}}, "structure": {"repeat_in_the_plane_A": [[6.1932, 0.0, 0.0], [-2.0644, 19.2276, 0.0]], "lower_crystal": {"fills_the_heights_below_A": -0.096, "vectors_A": [[-6.1932, 0.0, 0.0], [-2.0644, -9.6138, 0.0], [-2.0639, 1.4531, 0.1924]], "atoms_A": [["Cu", 2.064, 9.614, 0.0]]}, "atoms_between_A": [["Cu", 2.064, 9.614, 0.0], ["Cu", 0.0, 0.0, 0.0], ["Cu", -0.017, 11.044, 0.188], ["Cu", 4.155, 1.455, 0.195], ["Cu", 2.095, 2.916, 0.352], ["Cu", 4.11, 12.502, 0.428], ["Cu", 0.022, 4.372, 0.559], ["Cu", 2.052, 13.969, 0.598], ["Cu", 4.146, 5.83, 0.739], ["Cu", -0.015, 15.416, 0.793], ["Cu", 2.079, 7.269, 0.941], ["Cu", 4.103, 16.869, 0.975], ["Cu", 2.06, 18.333, 1.14], ["Cu", -0.002, 8.713, 1.156], ["Cu", 2.092, 0.573, 1.35], ["Cu", 4.103, 10.169, 1.387], ["Cu", 0.044, 2.033, 1.528], ["Cu", 2.047, 11.611, 1.549], ["Cu", 4.173, 3.468, 1.703], ["Cu", -0.013, 13.058, 1.732], ["Cu", 2.091, 4.919, 1.891], ["Cu", 4.125, 14.522, 1.931], ["Cu", 0.006, 6.39, 2.068], ["Cu", 2.049, 15.964, 2.18], ["Cu", -0.009, 17.434, 2.283], ["Cu", 4.124, 7.834, 2.324], ["Cu", 4.155, 18.911, 2.47], ["Cu", 2.039, 9.241, 2.52], ["Cu", -0.036, 10.699, 2.68], ["Cu", 4.177, 1.138, 2.702], ["Cu", 2.127, 2.594, 2.868], ["Cu", 4.126, 12.169, 2.973], ["Cu", 2.069, 13.636, 3.074], ["Cu", 0.069, 4.042, 3.079], ["Cu", 4.152, 5.457, 3.205], ["Cu", 0.003, 15.055, 3.302], ["Cu", 2.029, 6.899, 3.431], ["Cu", 4.113, 16.533, 3.475], ["Cu", 2.087, 18.005, 3.59], ["Cu", -0.052, 8.378, 3.749], ["Cu", 2.111, 0.235, 3.847], ["Cu", 4.099, 9.841, 3.955], ["Cu", 2.064, 11.23, 3.987], ["Cu", 0.06, 1.737, 4.029], ["Cu", 0.035, 12.733, 4.18], ["Cu", 4.225, 3.178, 4.215], ["Cu", 4.092, 14.218, 4.405], ["Cu", 2.149, 4.602, 4.43], ["Cu", -0.022, 6.039, 4.534], ["Cu", 0.074, 17.036, 4.706], ["Cu", 4.041, 7.339, 4.78], ["Cu", 2.054, 15.555, 4.896], ["Cu", 4.161, 18.594, 4.906], ["Cu", 2.054, 8.807, 5.027], ["Cu", 0.025, 10.473, 5.139], ["Cu", 4.162, 0.813, 5.221], ["Cu", 2.166, 2.277, 5.352], ["Cu", 2.076, 13.135, 5.5], ["Cu", 0.194, 3.869, 5.727], ["Cu", 4.22, 5.185, 5.788], ["Cu", 4.514, 12.178, 5.808], ["Cu", -0.187, 14.509, 5.867], ["Cu", 4.31, 16.378, 5.986], ["Cu", 1.844, 6.494, 5.992], ["Cu", 2.142, 17.772, 5.994], ["Cu", 4.477, 9.039, 6.293], ["Cu", -0.047, 18.856, 6.312], ["Cu", 2.659, 10.749, 6.321], ["Cu", 0.188, 1.298, 6.434], ["Cu", 4.389, 2.788, 6.623], ["Cu", -0.441, 6.974, 6.812], ["Cu", 3.642, 14.228, 6.874], ["Cu", 0.686, 9.273, 7.033], ["Cu", 2.46, 4.159, 7.047], ["Cu", 0.71, 11.956, 7.058], ["Cu", 0.345, 16.623, 7.163], ["Cu", 3.951, 18.368, 7.558], ["Cu", 2.526, 1.448, 7.631], ["Cu", 3.421, 6.923, 7.68], ["Cu", 1.266, 14.271, 7.708], ["Cu", 2.632, 16.223, 7.738], ["Cu", 4.977, 10.779, 7.814], ["Cu", 0.522, 3.045, 8.044], ["Cu", 4.863, 4.638, 8.123], ["Cu", 0.978, 5.522, 8.253], ["Cu", 3.03, 9.341, 8.256], ["Cu", -0.946, 13.221, 8.271], ["Cu", 1.608, 18.479, 8.368], ["Cu", 4.935, 1.349, 8.419], ["Cu", 2.982, 12.031, 8.447], ["Cu", -1.162, 15.654, 8.62], ["Cu", 1.177, 7.85, 8.779], ["Cu", 1.032, 10.524, 9.144], ["Cu", 3.244, 3.016, 9.206], ["Cu", -0.625, 18.087, 9.237], ["Cu", 5.251, 6.724, 9.272], ["Cu", 3.135, 14.338, 9.322], ["Cu", -0.965, 9.124, 9.589], ["Cu", 3.095, 5.396, 9.636], ["Cu", 1.176, 1.349, 9.658], ["Cu", 1.064, 12.954, 9.714], ["Cu", 3.297, 16.881, 9.844], ["Cu", 1.07, 15.568, 9.919], ["Cu", -1.018, 11.62, 10.142], ["Cu", 3.19, 7.787, 10.179], ["Cu", 1.146, 3.924, 10.199], ["Cu", 5.41, -0.021, 10.241], ["Cu", 3.134, 10.273, 10.549], ["Cu", 5.321, 2.545, 10.553], ["Cu", -0.95, 14.107, 10.64], ["Cu", 1.087, 6.368, 10.701], ["Cu", 1.252, 17.919, 10.753], ["Cu", 3.281, 1.161, 10.975], ["Cu", 5.217, 4.989, 11.019], ["Cu", 1.088, 8.87, 11.077], ["Cu", 3.155, 12.694, 11.108], ["Cu", -0.861, 16.534, 11.16], ["Cu", 1.083, 11.333, 11.575], ["Cu", 3.219, 3.637, 11.584], ["Cu", 5.229, 7.504, 11.607], ["Cu", -0.828, 18.999, 11.632], ["Cu", 3.188, 15.188, 11.64], ["Cu", -0.99, 9.968, 12.017], ["Cu", 1.116, 13.842, 12.038], ["Cu", 1.172, 2.234, 12.041], ["Cu", 3.178, 6.108, 12.06], ["Cu", 3.272, 17.643, 12.189], ["Cu", 3.148, 8.606, 12.527], ["Cu", -0.958, 12.446, 12.535], ["Cu", 5.296, 0.9, 12.547], ["Cu", 1.123, 4.718, 12.552], ["Cu", 1.164, 16.269, 12.582], ["Cu", 5.275, 3.355, 12.982], ["Cu", 3.156, 11.059, 12.998], ["Cu", 1.104, 7.22, 13.023], ["Cu", -0.927, 14.904, 13.055], ["Cu", 1.182, 18.766, 13.073], ["Cu", 5.246, 5.824, 13.466], ["Cu", 1.081, 9.695, 13.476], ["Cu", 3.209, 1.985, 13.48], ["Cu", 3.183, 13.529, 13.51], ["Cu", -0.882, 17.37, 13.569], ["Cu", 5.217, 8.321, 13.959], ["Cu", 1.107, 12.171, 13.967], ["Cu", 3.195, 4.451, 13.972], ["Cu", 1.146, 0.618, 14.008], ["Cu", 3.22, 15.993, 14.043], ["Cu", -0.972, 10.792, 14.43], ["Cu", 3.169, 6.934, 14.432], ["Cu", 1.131, 3.076, 14.452], ["Cu", 1.139, 14.627, 14.477], ["Cu", 3.223, 18.483, 14.515], ["Cu", 3.151, 9.416, 14.917], ["Cu", 1.114, 5.554, 14.921], ["Cu", 5.256, 1.726, 14.943], ["Cu", -0.94, 13.256, 14.954], ["Cu", 1.16, 17.104, 14.984], ["Cu", 1.089, 8.04, 15.385], ["Cu", 5.252, 4.183, 15.398], ["Cu", 3.173, 11.881, 15.411], ["Cu", 3.196, 0.354, 15.445], ["Cu", -0.911, 15.719, 15.461], ["Cu", 5.223, 6.658, 15.855], ["Cu", 1.097, 10.52, 15.872], ["Cu", 3.184, 2.817, 15.901], ["Cu", 3.206, 14.342, 15.929], ["Cu", -0.92, 18.204, 15.946]], "upper_crystal": {"fills_the_heights_above_A": 16.14, "vectors_A": [[2.0644, 3.8455, 0.0], [-4.1288, 3.8455, 0.0], [-0.0019, 2.4715, 0.4788]], "atoms_A": [["Cu", 3.184, 2.817, 15.901]]}}, "run_times": ["r²SCAN relaxation of the bulk, in our DFT code (1 atoms): 6 s on 16 vCPUs (AMD EPYC).", "r²SCAN relaxation of the two strained crystals, in our DFT code (1 atoms): 21 s on one H200.", "search for the boundary's low forms, on the learned potentials NEP89, PET-MAD-XS and PET-MAD, 3 runs: 2,749 to 2,768 s each on 32 vCPUs (AMD EPYC).", "r²SCAN relaxation of a form of the boundary, in our DFT code, 5 runs (322 to 327 atoms): 55 to 90 s each on one H100.", "r²SCAN single points of the grains' perfect crystals, in our DFT code, 2 runs (1 atoms): 8 to 17 s each on one H100.", "r²SCAN single point of the bicrystal, in our DFT code (327 atoms): 151 s on one H100.", "PBEsol relaxation of the bulk, in our DFT code (1 atoms): 6 s on 16 vCPUs (AMD EPYC).", "PBEsol single point of the bicrystal, in our DFT code (327 atoms): 104 s on one H100.", "PBEsol single points of the grains' perfect crystals, in our DFT code (1 atoms): 14 s on one H100.", "RPBE relaxation of the bulk, in our DFT code (1 atoms): 6 s on 16 vCPUs (AMD EPYC).", "RPBE single point of the bicrystal, in our DFT code (327 atoms): 196 s on one H100.", "RPBE single points of the grains' perfect crystals, in our DFT code (1 atoms): 22 s on one H100.", "r²SCAN transmission in our DFT code (478 atoms): 362 s on one H100.", "PBEsol transmission in our DFT code (478 atoms): 328 s on one H100.", "LAK transmission in our DFT code (478 atoms): 737 s on one H100."]}